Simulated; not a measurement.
{"formula": "Bi8Se9", "space_group": "R-3m", "property": "vacancy", "of": {"defect": "Bi vacancy", "charge": 0}, "method": {"name": "r²SCAN+rVV10 supercell, relaxed in a fixed cell", "program": "dft", "known_error": "In 25 pure metals the vacancy's energy was 0.3 eV from the measured one on average and up to 1.1 eV off; no alloy or metallic compound was checked, and of magnetic compounds only two oxides, whose O vacancies were 0.3 and 0.9 eV too high."}, "notes": ["An element's sites are numbered in the order in which the structure lists them.", "The values leave out spin–orbit coupling."], "caution": "The crystal's structure or ground state is in some doubt; see the notes after the results.", "structure": {"cell": {"a": 4.19, "c": 99.802}, "sites": [["Bi", "6c", 0, 0, 0.1154], ["Bi", "6c", 0, 0, 0.1755], ["Bi", "6c", 0, 0, 0.3525], ["Bi", "6c", 0, 0, 0.4106], ["Se", "3a", 0, 0, 0], ["Se", "6c", 0, 0, 0.0621], ["Se", "6c", 0, 0, 0.2367], ["Se", "6c", 0, 0, 0.2989], ["Se", "6c", 0, 0, 0.4643]], "relaxed_in": "r²SCAN+rVV10", "starting_structure": "a calculated one from the Materials Project"}, "values": {"formation_energy_with_its_atom_put_in_its_element_eV": null, "element_as": null, "change_of_net_moment_muB": null}, "ground_state": {"method": "r²SCAN+rVV10", "program": "dft", "energy_above_hull_meV_per_atom": 4, "magnetic_order": "none"}, "notes_on_the_results": {"notes": ["Its energy isn't settled. The electrons or holes that it frees crowd the bands of so small a supercell, which can make its energy far too high. In a supercell of 136 atoms that repeats every 11.1 Å, the calculation gave 1.05 eV for the vacancy on Bi1, against rhombohedral Bi (space group R-3m). The vacancy is set against the supercell relaxed without it, which lies 0.03 eV above the undistorted crystal. A lone vacancy's energy in this crystal may be very different, so nothing here counts as a value. A learned potential (PET-OMat) gave DFT its first guess.", "The remaining notes are on the crystal's structure and ground state.", "The ground state's bands, in r²SCAN+rVV10, touch or overlap only slightly, and that functional can close a real gap.", "Spin–orbit coupling takes the ground state's density of states at the Fermi level from 0.04 to 0.09 per eV per atom."]}, "run_times": {"this_property": ["The learned potential PET-OMat, relaxations of a supercell with a vacancy (135 atoms, 4 defect positions): 1.8 min on 16 vCPUs (AMD EPYC).", "r²SCAN+rVV10 relaxation in a fixed cell, 5 runs (4 k-points): from 3.5 min (136 atoms, 5 steps) to 7.6 min (135 atoms, 7 steps) on 16 vCPUs (AMD EPYC), summing to 24 min.", "r²SCAN+rVV10 single point, 16 runs: from 14 s (17 atoms, 32 k-points) to 5.5 min (136 atoms, 12 k-points) on 16 vCPUs, summing to 52 min.", "Together these used 21 vCPU-hours.", "Its runs, timed or not, include those on the perfect crystal, but not any shared ones behind its element's energy."]}}